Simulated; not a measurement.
{"formula": "PrCuIn", "space_group": "P-62m", "property": "surface energy and work function", "of": {"face": "(1 1 -2 1)", "terminations": ["half a plane of CuIn, with 2 Cu at 1.38 Å beneath it as cut", "half a plane of CuIn, with Pr at 0.50 Å beneath it as cut"]}, "method": {"name": "r²SCAN on a slab", "program": "our DFT code", "known_error": "In our r²SCAN tests, work functions were 0.2 eV too low on average and up to 0.7 (37 faces of 16 crystals), and five elements' mean surface energies within 21% of measurement; compounds' are untested."}, "notes": ["The surface stress is rough: in our test on one face of a metal, it went from 0.8 to 1.9 N/m with the mesh and the thickness.", "The cut leaves half of one plane on each side, and a face that ends in a whole plane can have very different values.", "The cut breaks 13.6 Pr–In (3.32 to 3.43 Å), 10.2 Pr–Cu (3.09 to 3.12 Å), 8.2 Cu–In (2.79 to 2.91 Å), 5.4 Pr–Pr (3.93 Å) and 1.4 In–In (3.19 Å) bonds per nm², for the two new faces together.", "The slab's two sides differ, so its energy and stress are their means, and any pair of numbers is in the order of the terminations.", "The slab is bare and stoichiometric. A learned potential (PET-OMat) chose its cut and starting positions, from which r²SCAN relaxed it, with its middle held. A reconstruction may have been missed, and no other thickness was tried.", "The remaining notes are on the crystal's structure and ground state.", "Pr is calculated as trivalent, with its 4f electrons held in the core, so their moment and levels are left out. Its PAW file is pslibrary's, regenerated with an added f projector that was set by agreement with VASP."], "values": {"mean_surface_energy_J_per_m2": 1.1, "work_function_eV": [3.54, 3.57], "mean_tensile_surface_stress_averaged_over_directions_N_per_m": 1.0, "outer_atoms_move_out_from_slab_middle_A": [{"Cu": -0.29, "In": -0.06}, {"Cu": -0.19, "In": -0.15}]}, "structure": {"cell": {"a": 7.534, "c": 4.183}, "sites": [["Pr", "3f", 0.4144, 0, 0], ["Cu", "1a", 0, 0, 0], ["Cu", "2d", "1/3", "2/3", 0.5], ["In", "3g", 0.7558, 0, 0.5]], "relaxed_in": "r²SCAN", "starting_structure": "a calculated one from the Materials Project", "slab": {"atoms": 72, "thickness_A": 11.2, "surface_cell": {"a": 8.62, "b": 17.23, "gamma": 81.6}}}, "ground_state": {"method": "r²SCAN", "program": "our DFT code", "energy_above_hull_meV_per_atom": 0, "magnetic_order_without_4f_moments": "none"}, "notes_on_the_results": {"notes": ["Another cut of this face gives 1.04 J/m², as the mean of its two sides."]}, "run_times": {"this_property": ["The learned potential PET-OMat, first guess at the structure, which DFT may not use (9 atoms): 8 s on 4 vCPUs (AMD EPYC).", "The learned potential PET-OMat, screening and relaxations of candidate slabs, 3 runs (at most 96 atoms): from 21 s (1 face) to 3.0 min (11 faces) on 16 vCPUs, summing to 4.0 min.", "Our DFT code, r²SCAN relaxation in a fixed cell, 4 runs (cell with vacuum): from 27 s (18 atoms, 45 k-points, 4 steps) to 5.4 min (72 atoms, 15 k-points, 5 steps) on 16 vCPUs, summing to 8.4 min.", "Our DFT code, r²SCAN single point, 5 runs: from 27 s (27 atoms, 64 k-points, cell with vacuum) to 5.9 min (72 atoms, 28 k-points, cell with vacuum) on 16 vCPUs, summing to 11 min.", "Our DFT code, r²SCAN single point, 3 runs (9 atoms): from 42 s (1,024 k-points) to 2.5 min (1,176 k-points) on 4 vCPUs (AMD EPYC), summing to 5.3 min.", "Together these used 6.6 vCPU-hours.", "These runs were for 4 cuts of its faces together."]}}